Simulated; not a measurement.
{"formula": "PbGe(BO3)2", "space_group": "R-3", "property": "effective masses", "method": {"name": "r²SCAN without spin–orbit coupling or phonons, as the bare bands' conductivity masses, averaged over each edge's carriers at 300 K", "program": "The DFT code and BoltzTraP2 26.3.1", "known_error": "Without spin–orbit coupling, masses in compounds of Tl, Pb, Bi, Po or At can be far off, and in our tests on two lead chalcogenides were about four times the measured ones or more."}, "notes": ["A carrier's mass is the harmonic mean over directions.", "The distance to the next band is the least at one k-point, among the states within 0.1 eV of the edge.", "Spin–orbit coupling on its heavy atoms can change the masses markedly.", "Coordinates of k are in the reciprocal axes of the conventional cell.", "The remaining notes are on the crystal's structure and ground state.", "The gap in r²SCAN is typically 20 to 30% too narrow, by our tests.", "With spin–orbit coupling a gap in r²SCAN is usually too narrow, so it needn't be nearer the real one than the gap without."], "structure": {"cell": {"a": 4.8, "c": 16.592}, "sites": [["Pb", "3a", 0, 0, 0], ["Ge", "3b", 0, 0, 0.5], ["B", "6c", 0, 0, 0.2284], ["O", "18f", 0.0202, 0.4186, 0.8997]], "relaxed_in": "r²SCAN", "starting_structure": "a calculated one, made by putting other elements into a structure from the Materials Project or the Crystallography Open Database and relaxing it with the learned potential PET-OMat"}, "values": {"electron_mass_mₑ": 0.62, "electron_masses_by_direction_mₑ": {"in the ab plane": 0.54, "along c": 0.88}, "electron_density_of_states_mass_mₑ": 0.61, "effective_density_of_conduction_states_at_300_K_per_cm3": 1.2e+19, "conduction_bottom_at": "zone-boundary point k = (0, 0, 1.5)", "distance_to_the_next_conduction_band_eV": 1.03, "hole_mass_mₑ": 1.9, "hole_masses_by_direction_mₑ": {"in the ab plane": 2.0, "along c": 1.8}, "hole_density_of_states_mass_mₑ": 7.7, "effective_density_of_valence_states_at_300_K_per_cm3": 5.4e+20, "valence_top_at": "near k = (0.29, 0.09, 1.33)", "distance_to_the_next_valence_band_eV": 0.7}, "ground_state": {"method": "r²SCAN", "program": "dft", "energy_above_hull_meV_per_atom": 26, "magnetic_order": "none"}, "run_times": {"this_property": ["r²SCAN single point with band energies, 2 runs (10 atoms, 98 k-points): 5 s (bands at 1 k-point) and 16 s (bands at 114 k-points) on 4 vCPUs (Intel Xeon).", "r²SCAN single point with band energies, 4 runs (10 atoms, 98 k-points): from 4 s to 14 s (both of those: bands at 320 k-points) on 16 vCPUs, summing to 37 s.", "BoltzTraP2, band interpolation and Boltzmann transport (10 atoms, 2 bands, 637 irreducible k-points): 11 s on 4 vCPUs (AMD EPYC).", "Together these used 12 vCPU-minutes."]}}